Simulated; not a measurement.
{"formula": "LaInO3", "space_group": "Pnma", "property": "a calculation that gave no result", "of": {"calculation": "a search for hops in a learned potential", "settings": {"ion": "La", "by": "interstitial"}}, "method": {"name": "a search for hops in a learned potential, for the crystal as relaxed in r²SCAN", "program": "UPET 0.3.1, and the DFT code"}, "notes": ["The remaining notes are on the crystal's structure and ground state.", "The gap in r²SCAN is typically 20 to 30% too narrow, by our tests."], "caution": "The crystal's structure or ground state is in some doubt; see the notes after the results.", "structure": {"cell": {"a": 5.949, "b": 8.252, "c": 5.734}, "sites": [["La", "4c", 0.0533, 0.25, 0.4845], ["In", "4a", 0, 0, 0], ["O", "4c", 0.4552, 0.25, 0.6129], ["O", "8d", 0.1984, 0.5598, 0.6961]], "relaxed_in": "r²SCAN", "starting_structure": "a measured one from the Crystallography Open Database"}, "ground_state": {"method": "r²SCAN", "program": "dft", "energy_above_hull_meV_per_atom": 0, "magnetic_order": "none"}, "notes_on_the_results": {"notes": ["No barrier is given for interstitial La, since the search in the learned potential failed to reach the saddle of a hop that may decide the barrier, and a second search, in PET-OMat, gave no sound path either. So DFT had no sound path to calculate. The search ran in the learned potential PET-MAD, in a supercell of 80 atoms that repeats every 11.5 Å, with the crystal's lattice held. The interstitial and its saddles were then relaxed again in a cell of 320 atoms (16.5 Å), whose energies are given. The potential has no notion of charge. The interstitial is at (0.08, 0.06, 0.96), with 5 O at 2.21 to 2.50 Å, 1 more O at 2.65 Å and 1 In at 2.91 Å (2 atoms of In and O have moved up to 2.2 Å). Energies are counted from the interstitial's lowest form. The lowest hops are one in which 2 atoms move together, by 3.37 and 3.13 Å, with its saddle at 2.10 eV (2.88 in the smaller cell); one of 3.82 Å in the ac plane, at 2.65 eV (2.19 in the smaller cell); one of 3.64 Å, at 3.06 eV (2.48 in the smaller cell). Of 31 candidate hops, 3 were followed to a saddle. As the potential relaxes them, without DFT, the hops that it followed to a saddle cross the crystal along ⟨011⟩ at 2.10 eV, which fails a check and may be far off. That figure doesn't count as a value. Halfway along, and roughly relaxed by the potential in the smaller cell, one hop whose saddle wasn't reached lies at 1.44 eV. The search broke down there, so that is no result. Its band had its highest image at 48.36 eV when given up, which is no result either. The search was then repeated with PET-OMat as the potential. As the potential relaxes them, without DFT, the hops that it followed to a saddle cross the crystal along b at 1.72 eV, which fails a check and may be far off. That figure doesn't count as a value. Every barrier, place, length and energy here, but the perfect crystal's, comes from structures that the learned potential relaxed and DFT didn't. Fixed settings of the search for hops, unless a run says otherwise: BFGS relaxes the defect's forms to 0.015 eV/Å or for 150 steps, whichever comes first. A band starts with 5 to 9 images between its ends, and has springs of 1 eV/Å² and the improved tangent. FIRE moves it to 0.3 eV/Å or for 25 steps, and then, with its top image climbing and looser limits for the others, to 0.04 eV/Å or for 80 steps. A band that passes a resting place is split there. A top image that hasn't settled is then moved on its own, by BFGS. A hop is given up if its ends relax to other places, if over 0.12 eV/Å is left on its top image, or if an atom jumps over 2.2 Å between images. In a larger cell BFGS relaxes each form and saddle to 0.01 eV/Å or for 110 steps, with a saddle kept from moving along its band. Any band still running 120 minutes into the search is stopped, and so is any relaxation at 180 minutes. Within one search, any second potential only recalculates the energies, with no atom moved, and its figures aren't given here.", "The remaining notes are on the crystal's structure and ground state.", "Only estimates put some other structures of this formula higher, so one may still be lower. They rest partly on a stored DFT result in the DFT code's r²SCAN, and partly on structures that a learned potential relaxed, and DFT didn't."]}, "run_times": {"this_calculation": ["The learned potential PET-MAD, relaxations and nudged elastic bands for an interstitial's hops (81 atoms, at least 3 paths, minima and saddles relaxed again with 321 atoms): 2.1 h on 16 vCPUs (AMD EPYC).", "The learned potential PET-OMat, relaxations and nudged elastic bands for an interstitial's hops (81 atoms, at least 10 paths, minima and saddles relaxed again with 321 atoms): 1.8 h on 16 vCPUs (Intel Xeon).", "Together these used 61 vCPU-hours."]}}